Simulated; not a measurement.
{"formula": "YPO4", "space_group": "I4_1/amd", "property": "formation and cohesive energy", "units": {"formation energy": "eV per atom", "cohesive energy": "eV per atom"}, "notes": ["The measured volume is a single paper's, mostly at room temperature, and other papers' can differ from it by 1 or 2%.", "These energies are for 0 K, without zero-point motion, and without spin–orbit coupling unless their method names it.", "The starting structure is a measured one from the Crystallography Open Database, with 12 atoms in the primitive cell.", "A method without structure_from relaxed the crystal itself. Its time sums all of its runs on this crystal, with any search of magnetic orders. A method with structure_from starts from that ground state, whose runs its time leaves out, and so does one with relaxed_again_from, which then relaxes the crystal by its own method. Runs on elements and free atoms, which many crystals share, are mostly left out too. Machines differ, so like runs' times can differ severalfold. K-points are counted before symmetry."], "calculated": {"the local density approximation": [{"method": "LDA", "program": "our DFT code", "notes": ["Its PAW files were made for PBE, and in tests two programs' LDA formation energies typically differed by 0.01 eV per atom, and by 0.02 in oxides."], "values": {"formation energy": -3.413}, "volume_above_measured_percent": -2.9, "vCPU_hours": 0.03, "longest_run": "Our DFT code, LDA relaxation (12 atoms, 4×4×4 k-mesh, 7 steps): 8 s on 4 vCPUs (AMD EPYC)"}], "GGAs": [{"method": "BLYP", "program": "our DFT code", "values": {"formation energy": -3.072}, "volume_above_measured_percent": 5.8, "vCPU_hours": 0.031, "longest_run": "Our DFT code, BLYP single point with band energies (12 atoms, 4×4×4 k-mesh, bands at 24 k-points): 6 s on 4 vCPUs (AMD EPYC)"}, {"method": "PBE", "program": "VASP 6.6.1", "values": {"formation energy": -3.024}, "volume_above_measured_percent": 3.3}, {"method": "PBE", "program": "our DFT code", "values": {"formation energy": -3.018}, "volume_above_measured_percent": 3.4, "vCPU_hours": 0.037, "longest_run": "Our DFT code, PBE relaxation (12 atoms, 4×4×4 k-mesh, 6 steps): 7 s on 4 vCPUs (AMD EPYC)"}, {"method": "PBEsol", "program": "our DFT code", "values": {"formation energy": -3.124}, "volume_above_measured_percent": 0.0, "vCPU_hours": 0.037, "longest_run": "Our DFT code, PBEsol relaxation (12 atoms, 4×4×4 k-mesh, 6 steps): 7 s on 4 vCPUs (AMD EPYC)"}, {"method": "PBEsol", "program": "VASP 6.6.1", "values": {"formation energy": -3.132}, "volume_above_measured_percent": 0.0}, {"method": "revPBE", "program": "our DFT code", "values": {"formation energy": -2.852}, "volume_above_measured_percent": 5.8, "vCPU_hours": 0.032, "longest_run": "Our DFT code, revPBE single point with band energies (12 atoms, 4×4×4 k-mesh, bands at 28 k-points): 6 s on 4 vCPUs (AMD EPYC)"}, {"method": "RPBE", "program": "our DFT code", "values": {"formation energy": -2.839}, "volume_above_measured_percent": 6.6, "vCPU_hours": 0.029, "longest_run": "Our DFT code, RPBE relaxation (12 atoms, 4×4×4 k-mesh, 7 steps): 5 s on 4 vCPUs (AMD EPYC)"}], "GGAs with dispersion forces": [{"method": "BEEF-vdW", "program": "VASP 6.6.1", "values": {"formation energy": -3.045}, "volume_above_measured_percent": 3.9}, {"method": "optB86b-vdW", "program": "VASP 6.6.1", "values": {"formation energy": -3.194}, "volume_above_measured_percent": 1.1}, {"method": "PBE+D3", "program": "our DFT code", "values": {"formation energy": -3.093}, "volume_above_measured_percent": 1.2, "vCPU_hours": 0.038, "longest_run": "Our DFT code, PBE+D3 single point with band energies (12 atoms, 4×4×4 k-mesh, bands at 61 k-points): 11 s on 4 vCPUs (AMD EPYC)"}, {"method": "rev-vdW-DF2", "program": "VASP 6.6.1", "values": {"formation energy": -3.179}, "volume_above_measured_percent": 1.3}, {"method": "revPBE+D3", "program": "our DFT code", "values": {"formation energy": -2.999}, "volume_above_measured_percent": 1.2, "vCPU_hours": 0.036, "longest_run": "Our DFT code, revPBE+D3 relaxation (12 atoms, 4×4×4 k-mesh, 6 steps): 7 s on 4 vCPUs (AMD EPYC)"}, {"method": "rVV10", "program": "VASP 6.6.1", "values": {"formation energy": -3.159}, "volume_above_measured_percent": 3.2}, {"method": "vdW-DF-cx", "program": "VASP 6.6.1", "values": {"formation energy": -3.148}, "volume_above_measured_percent": 0.5}, {"method": "vdW-DF2", "program": "VASP 6.6.1", "values": {"formation energy": -3.199}, "volume_above_measured_percent": 6.4}, {"method": "vdW-DF3-opt2", "program": "VASP 6.6.1", "values": {"formation energy": -3.215}, "volume_above_measured_percent": 0.9}], "meta-GGAs": [{"method": "LAK", "program": "VASP 6.6.1", "values": {"formation energy": -3.309}, "volume_above_measured_percent": 2.2, "notes_on_the_results": {"notes": ["Its formation energy is from hcp Y (space group P6_3/mmc, ferromagnetic in LAK, unlike the real metal), black P (space group Cmce; measured enthalpies usually start from red P or else from white P, which lies higher) and O₂ molecules."]}}, {"method": "MS2", "program": "VASP 6.6.1", "values": {"formation energy": -3.137}, "volume_above_measured_percent": 0.6, "notes_on_the_results": {"notes": ["Its formation energy is from hcp Y (space group P6_3/mmc, ferromagnetic in MS2, unlike the real metal), black P (space group Cmce; measured enthalpies usually start from red P or else from white P, which lies higher) and O₂ molecules."]}}, {"method": "revTPSS", "program": "VASP 6.6.1", "notes": ["In our tests this functional took one or more elements, which it isn't run on, to energies that seem too low by over 0.1 eV per atom. A compound could do the same."], "values": {"formation energy": -3.074}, "volume_above_measured_percent": 1.8}, {"method": "r²SCAN", "program": "our DFT code", "values": {"formation energy": -3.301, "cohesive energy": 6.45}, "volume_above_measured_percent": 0.8, "vCPU_hours": 0.04, "longest_run": "Our DFT code, r²SCAN single point with band energies (12 atoms, 4×4×4 k-mesh, bands at 61 k-points): 8 s on 4 vCPUs (AMD EPYC)", "notes_on_the_results": {"notes": ["Its formation energy is from hcp Y (space group P6_3/mmc, ferromagnetic in r²SCAN, unlike the real metal; the moments lower it by about 40 meV per atom), black P (space group Cmce; measured enthalpies usually start from red P or else from white P, which lies higher) and O₂ molecules."]}}, {"method": "r²SCAN", "program": "VASP 6.6.1", "values": {"formation energy": -3.302, "cohesive energy": 6.43}, "volume_above_measured_percent": 0.7, "notes_on_the_results": {"notes": ["Its formation energy is from hcp Y (space group P6_3/mmc, ferromagnetic in r²SCAN, unlike the real metal; the moments lower it by about 40 meV per atom), black P (space group Cmce; measured enthalpies usually start from red P or else from white P, which lies higher) and O₂ molecules."]}}, {"method": "r²SCAN", "program": "ABINIT 10.8.3", "notes": ["With this program's PAW files, the formation energies of some oxides, nitrides and fluorides lay 0.04 to 0.07 eV per atom from another program's in tests."], "values": {"formation energy": -3.277}, "volume_above_measured_percent": 0.7, "notes_on_the_results": {"notes": ["Its formation energy is from hcp Y (space group P6_3/mmc, ferromagnetic in r²SCAN, unlike the real metal; the moments lower it by about 40 meV per atom), black P (space group Cmce; measured enthalpies usually start from red P or else from white P, which lies higher) and O₂ molecules."]}}, {"method": "r²SCAN+D3", "program": "our DFT code", "values": {"formation energy": -3.341}, "volume_above_measured_percent": -0.1, "vCPU_hours": 0.034, "longest_run": "Our DFT code, r²SCAN+D3 single point with band energies (12 atoms, 4×4×4 k-mesh, bands at 31 k-points): 6 s on 4 vCPUs (AMD EPYC)", "notes_on_the_results": {"notes": ["Its formation energy is from hcp Y (space group P6_3/mmc, ferromagnetic in r²SCAN+D3, unlike the real metal; the moments lower it by about 40 meV per atom), black P (space group Cmce; measured enthalpies usually start from red P or else from white P, which lies higher) and O₂ molecules."]}}, {"method": "r²SCAN+D4", "program": "our DFT code", "values": {"formation energy": -3.348}, "volume_above_measured_percent": 0.0, "vCPU_hours": 0.034, "longest_run": "Our DFT code, r²SCAN+D4 single point with band energies (12 atoms, 4×4×4 k-mesh, bands at 31 k-points): 6 s on 4 vCPUs (AMD EPYC)", "notes_on_the_results": {"notes": ["Its formation energy is from hcp Y (space group P6_3/mmc, ferromagnetic in r²SCAN+D4, unlike the real metal; the moments lower it by about 40 meV per atom), black P (space group Cmce; measured enthalpies usually start from red P or else from white P, which lies higher) and O₂ molecules."]}}, {"method": "r²SCAN+rVV10", "program": "our DFT code", "values": {"formation energy": -3.355, "cohesive energy": 6.57}, "volume_above_measured_percent": -0.1, "vCPU_hours": 0.043, "longest_run": "Our DFT code, r²SCAN+rVV10 relaxation (12 atoms, 4×4×4 k-mesh, 6 steps): 8 s on 4 vCPUs (AMD EPYC)", "notes_on_the_results": {"notes": ["Its formation energy is from hcp Y (space group P6_3/mmc, ferromagnetic in r²SCAN+rVV10, unlike the real metal; the moments lower it by about 40 meV per atom), black P (space group Cmce; measured enthalpies usually start from red P or else from white P, which lies higher) and O₂ molecules."]}}, {"method": "SCAN", "program": "VASP 6.6.1", "values": {"formation energy": -3.338}, "volume_above_measured_percent": 0.2, "notes_on_the_results": {"notes": ["Its formation energy is from hcp Y (space group P6_3/mmc, ferromagnetic in SCAN, unlike the real metal), black P (space group Cmce; measured enthalpies usually start from red P or else from white P, which lies higher) and O₂ molecules."]}}], "hybrid functionals": [{"method": "B3LYP", "program": "our DFT code", "values": {"formation energy": -3.278}, "volume_above_measured_percent": 2.9, "vCPU_hours": 0.17, "longest_run": "Our DFT code, B3LYP relaxation (12 atoms, 3×3×3 k-mesh, 6 steps): 14 s on 16 vCPUs (AMD EPYC)", "notes_on_the_results": {"notes": ["Its formation energy is from hcp Y (space group P6_3/mmc, antiferromagnetic in the lowest state that our search found in B3LYP, unlike the real metal), black P (space group Cmce; measured enthalpies usually start from red P or else from white P, which lies higher) and O₂ molecules."]}}, {"method": "HSE06", "program": "our DFT code", "values": {"formation energy": -3.188}, "volume_above_measured_percent": 0.7, "vCPU_hours": 0.16, "longest_run": "Our DFT code, HSE06 relaxation (12 atoms, 3×3×3 k-mesh, 5 steps): 19 s on 16 vCPUs (Intel Xeon)", "notes_on_the_results": {"notes": ["Its formation energy is from hcp Y (space group P6_3/mmc, ferromagnetic in the lowest state that our search found in HSE06, unlike the real metal; the moments lower it by about 50 meV per atom), black P (space group Cmce; measured enthalpies usually start from red P or else from white P, which lies higher) and O₂ molecules."]}}, {"method": "HSE06", "program": "VASP 6.6.1", "values": {"formation energy": -3.193}, "volume_above_measured_percent": 0.6, "notes_on_the_results": {"notes": ["Its formation energy is from hcp Y (space group P6_3/mmc, ferromagnetic in the lowest state that our search found in HSE06, unlike the real metal; the moments lower it by about 50 meV per atom), black P (space group Cmce; measured enthalpies start from red P or else from white P, which lies higher) and O₂ molecules."]}}, {"method": "HSE06+D3", "program": "our DFT code", "values": {"formation energy": -3.266}, "volume_above_measured_percent": -1.5, "vCPU_hours": 0.26, "longest_run": "Our DFT code, HSE06 single point with band energies (12 atoms, 32 k-points, bands at 2 k-points): 28 s on 16 vCPUs (Intel Xeon)", "notes_on_the_results": {"notes": ["Its formation energy is from hcp Y (space group P6_3/mmc, antiferromagnetic in the lowest state that our search found in HSE06+D3, unlike the real metal), black P (space group Cmce; measured enthalpies usually start from red P or else from white P, which lies higher) and O₂ molecules."]}}, {"method": "HSEsol", "program": "our DFT code", "values": {"formation energy": -3.287}, "volume_above_measured_percent": -1.6, "vCPU_hours": 0.22, "longest_run": "Our DFT code, HSEsol relaxation (12 atoms, 3×3×3 k-mesh, 5 steps): 26 s on 16 vCPUs (AMD EPYC)", "notes_on_the_results": {"notes": ["Its formation energy is from hcp Y (space group P6_3/mmc, ferromagnetic in the lowest state that our search found in HSEsol, unlike the real metal), black P (space group Cmce; measured enthalpies usually start from red P or else from white P, which lies higher) and O₂ molecules."]}}, {"method": "PBE0", "program": "our DFT code", "values": {"formation energy": -3.198}, "volume_above_measured_percent": 0.7, "vCPU_hours": 0.18, "longest_run": "Our DFT code, PBE0 relaxation (12 atoms, 3×3×3 k-mesh, 5 steps): 17 s on 16 vCPUs (AMD EPYC)", "notes_on_the_results": {"notes": ["Its formation energy is from hcp Y (space group P6_3/mmc, ferromagnetic in the lowest state that our search found in PBE0, unlike the real metal), black P (space group Cmce; measured enthalpies usually start from red P or else from white P, which lies higher) and O₂ molecules."]}}, {"method": "r²SCAN0", "program": "our DFT code", "values": {"formation energy": -3.383}, "volume_above_measured_percent": -0.7, "vCPU_hours": 0.15, "longest_run": "Our DFT code, r²SCAN0 single point with band energies (12 atoms, 32 k-points, bands at 2 k-points): 12 s on 16 vCPUs (Intel Xeon)", "notes_on_the_results": {"notes": ["Its formation energy is from hcp Y (space group P6_3/mmc, antiferromagnetic in the lowest state that our search found in r²SCAN0, unlike the real metal), black P (space group Cmce; measured enthalpies usually start from red P or else from white P, which lies higher) and O₂ molecules."]}}, {"method": "r²SCANh", "program": "our DFT code", "values": {"formation energy": -3.335}, "volume_above_measured_percent": 0.2, "vCPU_hours": 0.21, "longest_run": "Our DFT code, r²SCANh relaxation (12 atoms, 3×3×3 k-mesh, 5 steps): 27 s on 16 vCPUs (Intel Xeon)", "notes_on_the_results": {"notes": ["Its formation energy is from hcp Y (space group P6_3/mmc, ferromagnetic in the lowest state that our search found in r²SCANh, unlike the real metal; the moments lower it by about 75 meV per atom), black P (space group Cmce; measured enthalpies usually start from red P or else from white P, which lies higher) and O₂ molecules."]}}]}, "without_a_value": [{"methods": ["AM05 in VASP"], "why": "Our set-up doesn't run it."}, {"methods": ["optB88-vdW in VASP"], "why": "Our set-up doesn't run it."}, {"methods": ["r²SCAN-L in VASP"], "why": "Our set-up doesn't run it."}, {"methods": ["OFR2 in VASP"], "why": "Our set-up doesn't run it."}], "notes_on_the_results": {"notes_on_several_methods": [{"methods": ["LDA", "BLYP", "PBE", "PBEsol", "revPBE", "RPBE", "BEEF-vdW", "optB86b-vdW", "PBE+D3", "rev-vdW-DF2", "revPBE+D3", "rVV10", "vdW-DF-cx", "vdW-DF2", "vdW-DF3-opt2", "revTPSS"], "note": "Its formation energy is from hcp Y (space group P6_3/mmc), black P (space group Cmce; measured enthalpies usually start from red P or else from white P, which lies higher) and O₂ molecules."}]}}